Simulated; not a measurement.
{"formula": "Ba3Ag2Ge3", "space_group": "Cmcm", "property": "plasma frequency and Fermi velocity", "method": {"name": "r²SCAN", "program": "The DFT code and BoltzTraP2 26.3.1", "known_error": "In our tests on 28 metals, its plasma frequencies missed the measured ones by 13% in the median and were mostly too high, most of all in the magnets Fe and FeSn, at 1.7 and 2.6 times the measured."}, "notes": ["BoltzTraP2 interpolated the bands from 574 irreducible k-points. The sums over the Fermi surface are at 300 K, without spin–orbit coupling. The plasma frequency is Drude's, unscreened. All electrons are taken to have one mean free path λ, which isn't calculated. Correlations that make electrons heavier are left out.", "These are the figures of the magnetic order that is given, and can change much with that order."], "caution": "The crystal's structure or ground state is in some doubt; see the notes after the results.", "values": {"plasma_frequency_eV": 1.96, "rms_fermi_velocity_1e5_m_per_s": 2.72, "resistivity_times_mean_free_path_1e-16_ohm_m2": 39.5, "lowest_plasma_frequency_eV": 1.41, "highest_plasma_frequency_eV": 2.73, "resistivity_times_mean_free_path_along_best_axis_1e-16_ohm_m2": 23.2, "resistivity_times_mean_free_path_along_worst_axis_1e-16_ohm_m2": 62.7, "spin_polarisation_of_current_percent": -10}, "structure": {"cell": {"a": 4.74, "b": 12, "c": 16.762}, "sites": [["Ba", "4c", 0, 0.065, 0.25], ["Ba", "8f", 0, 0.3532, 0.0991], ["Ag", "8f", 0, 0.3552, 0.615], ["Ge", "4c", 0, 0.7701, 0.25], ["Ge", "8f", 0, 0.0782, 0.0458]], "relaxed_in": "r²SCAN", "starting_structure": "a calculated one from the Alexandria database"}, "ground_state": {"method": "r²SCAN", "program": "dft", "energy_above_hull_meV_per_atom": 49, "magnetic_order": "ferromagnetic", "kind_of_order_is_decided_in_this_method": false}, "notes_on_the_results": {"notes": ["The plasma frequency is 2.73 eV along a, 1.45 along b and 1.41 along c, with a root mean square of 1.96.", "The resistivity times λ is 23.2 × 10⁻¹⁶ Ω m² along a, 59.2 along b and 62.7 along c, with a harmonic mean of 39.5.", "The mean plasma frequency is 1.31 eV for the majority spin and 1.45 eV for the minority spin, which add in squares. In these sums the two spins have 0.38 and 0.21 states per eV and atom, with root-mean-square velocities of 2.29 and 3.34 × 10⁵ m/s. With one relaxation time, the current's spin polarisation is 10%, in favour of the minority spin.", "The remaining notes are on the crystal's structure and ground state.", "The magnetic order is undecided, since a rougher run with opposed spins, which are slight within the atomic spheres, ended near or below parallel spins and wasn't followed up. DFT often gives a metal weak moments that the real one lacks, so this one's may not be real."]}, "run_times": {"this_property": ["r²SCAN single point with band energies, 8 runs (16 atoms, 216 k-points, spin-polarised): from 84 s (bands at 42 k-points) to 3.5 min (bands at 320 k-points) on 16 vCPUs (Intel Xeon), summing to 19 min.", "BoltzTraP2, band interpolation and Boltzmann transport, 4 runs (16 atoms): from 4 s (15 bands, 42 irreducible k-points) to 5 s (15 bands, 574 irreducible k-points) on 4 vCPUs (AMD EPYC), summing to 18 s.", "Together these used 5.0 vCPU-hours."]}}